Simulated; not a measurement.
{"property": "the formation energy and dipole of a step, from a vicinal face", "crystal": "TiN, in the rock salt structure", "terrace": "Ti-ended (111)", "step": "the B step (close-packed, with a triangular microfacet)", "vicinal_face": "(553)", "PBEsol_sizes_ang": {"terraces' width": 11.17, "step's period": 2.98, "step's height": 2.43}, "series": ["The B step (close-packed, with a triangular microfacet) on Ti-ended TiN(111), by the terraces' width", "The B step (close-packed, with a triangular microfacet) between metal-ended (111) terraces, on the (553) faces of rock salt crystals, by the crystal"], "method": "Plane-wave PAW DFT in VASP 6.6.1, in r²SCAN+rVV10, PBEsol, RPBE and LDA, with the datasets N and Ti_pv (made for PBE), a cutoff of 500 eV and 0.3 eV of first-order Methfessel–Paxton smearing, from which the energies are extrapolated to none. In rVV10, b is 11.95. PBEsol relaxed the atoms, keeping their symmetry, until no force passed 0.008 eV/Å, with rough real-space projectors and 24 k-points in the whole zone. Each method's energy is a single point on that structure, stretched to the method's own bulk lattice, on 115 k-points in PBEsol and as dense a mesh in the others. Each slab's energy includes a small correction for the truncation of its Ewald sum. The runs have no spin. There is no spin–orbit, zero-point or thermal term. No reconstruction was tried, though some real faces and edges have one.", "definitions": "A vicinal face is a regular staircase of terraces and steps, each one layer high. The step's energy is the face's energy less that of its terraces, for each period or length of step, so it includes the steps' interaction at this spacing. The terraces' part is read from a straight line through the energies of relaxed flat slabs of 3 to 11 layers, whose single points have 1369 k-points, at as many Ti atoms for the area projected on the terrace. That fit, and the mean that gives the terrace's work function, weight the thicker slabs more. The edge can end at different rows of atoms, and 2 such endings are given, from the lowest in PBEsol up. Each is the one that lacks fewest neighbours for its composition, of those in which each of the layer's planes ends in a whole row. Compositions that are off by 1.5 atoms or more in each period weren't tried, nor edges with a singly bonded atom. No edge with partly filled rows or swapped atoms was tried. An edge with more or less N has an energy that depends on the chemical potentials. It's given midway between the limits that the pure elements set at 0 K (with N as N₂ gas), and at each limit, though other compounds may narrow that range. This terrace's planes have each element in turn, and a layer is one of each. Its surface energy is given at the midway potentials too, where its other ending may be the lower. The dipole is the fall in the work function from the flat terrace's, times the face's area for each period of step and the vacuum's permittivity, and is positive with its positive end outward. Each slab was cut from the bulk crystal with a centre of inversion, so that its two faces are alike, and no atom is held. Lengths are in Å, and atoms are listed from the outermost in. Neighbours are those within 2.53 Å as cut. An atom's move and the mean change in its distances to them are from the slab as cut. Its d centre is the mean energy of its filled d states, relative to the Fermi level.", "known_errors": "This method missed our check against 13 measured step energies, some of which are free energies at high temperature. r²SCAN+rVV10's median error was 17% (PBEsol 11%, LDA 14%, RPBE 41%), within our mark of 20%, but only 61% of clearly different pairs came in the right order, where we asked for 80%. Its eight values on Cu, Ag, Pt and Pb were all within 20%, and two on TiN(100) within 31%. On Nb(110) it was five times the measured value, whose surface probably held oxygen. Its dipoles were 28% under the measured one on Cu(111), and 76% under on Pt(111). In PBEsol tests, steps' energies on Cu(111), Cu(100), Ru(0001), Mo(110) and Ir(111) stayed within ±1.5% in slabs 16 to 24 Å thick. Al's were up to 17% higher at 18 Å than at 24 Å with a denser k-mesh and wider smearing, and their dipoles were up to 3.5 times as large, or of the other sign. From 24 to 36 Å, four of Al's then stayed within ±3%, though their dipoles still moved by 10 to 28%. One on Ir(110) varied by ±9% from 18 to 30 Å, one on Pb(100) by ±10% from 18 to 24 Å, and one on Pb(111) by ±13% from 18 to 36 Å. On wide terraces of Cu and Ag, a k-mesh 1.7 times as dense each way moved them by 1 to 3%. Relaxing in each method moved those on Cu, Ru, Mo and TiN(100) by at most 0.5%. None of 13 steps found a lower structure when shaken in a cell twice as long.", "endings": [{"ending": "the first, in which the atom with fewest neighbours is Ti, with 3, and each period has 0.67 more N atoms than the crystal and its terraces would have", "step_energy_meV_per_period": {"r²SCAN+rVV10": -640, "PBEsol": -527, "RPBE": -539, "LDA": -564}, "step_energy_meV_per_ang": {"r²SCAN+rVV10": -213.8, "PBEsol": -176.9, "RPBE": -178.1, "LDA": -190.8}, "step_energy_at_the_Ti-rich_limit_meV_per_period": {"r²SCAN+rVV10": 723, "PBEsol": 769, "RPBE": 484, "LDA": 888}, "step_energy_at_the_N-rich_limit_meV_per_period": {"r²SCAN+rVV10": -2004, "PBEsol": -1822, "RPBE": -1562, "LDA": -2016}, "changes_in_PBEsol's_energy_per_period_in_numerical_checks": {"a slab about 13 Å thick in place of 18": "-1 meV (0%)", "a k-mesh about 1.25 times as coarse each way": "+1 meV (0%)", "the two flat slabs of the nearest thicknesses in place of the line through all": "+14 meV (3%)"}, "trial_with_spin": "In r²SCAN+rVV10, on the relaxation's k-mesh and begun with 1 μB on each transition-metal atom, the thinner slab kept up to 0.44 μB on an atom, and changed in energy by -81 meV for each period of step, with its terrace and all that lies beneath.", "vicinal_face's_surface_energy_J_per_m2": {"r²SCAN+rVV10": 3.922, "PBEsol": 3.544, "RPBE": 2.826, "LDA": 3.877}, "vicinal_face's_work_function_eV": {"r²SCAN+rVV10": 4.39, "PBEsol": 4.25, "RPBE": 4.07, "LDA": 4.41}, "step_dipole_debye_per_period": {"LDA": 0.377}, "change_in_PBEsol's_dipole_on_the_thinner_slab": "+0.004 debye (1%)", "in_PBEsol": {"missing_neighbours_per_period_beyond_the_terraces'": 0.0, "fall_in_the_step's_energy_by_relaxation_meV_per_period": 394, "slab": {"face": "(553)", "atoms": {"Ti": 34, "N": 31}, "thickness_in_the_terrace's_layers": 6.8, "cell_ang": [[2.978, 0.0, 0.0], [1.489, 11.436, 0.0], [0.0, 0.0, 30.1]], "upper_face's_atoms_that_lack_neighbours": ["Ti at 2.23 7.43 23.93; 3 neighbours; moved by +0.00 +0.16 -0.17; bonds -6.0%; d centre -2.77 eV", "Ti at 0.74 4.81 23.46; 3 neighbours; moved by +0.00 +0.06 -0.09; bonds -3.9%; d centre -2.46 eV", "N at 2.23 9.19 23.20; 4 neighbours; moved by +0.00 -0.01 -0.07; bonds -4.5%", "Ti at 2.23 2.23 22.91; 3 neighbours; moved by +0.00 +0.00 -0.09; bonds -4.0%; d centre -2.47 eV", "Ti at 2.23 11.01 22.39; 4 neighbours; moved by +0.00 -0.14 -0.06; bonds -2.4%; d centre -2.89 eV"]}}}, {"ending": "the second, in which the atom with fewest neighbours is Ti, with 2, and each period has 0.33 fewer N atoms than the crystal and its terraces would have", "step_energy_meV_per_period": {"r²SCAN+rVV10": 873, "PBEsol": 835, "RPBE": 650, "LDA": 942}, "step_energy_meV_per_ang": {"r²SCAN+rVV10": 291.6, "PBEsol": 280.4, "RPBE": 214.6, "LDA": 318.5}, "step_energy_at_the_Ti-rich_limit_meV_per_period": {"r²SCAN+rVV10": 191, "PBEsol": 187, "RPBE": 138, "LDA": 216}, "step_energy_at_the_N-rich_limit_meV_per_period": {"r²SCAN+rVV10": 1555, "PBEsol": 1483, "RPBE": 1161, "LDA": 1668}, "changes_in_PBEsol's_energy_per_period_in_numerical_checks": {"a slab about 13 Å thick in place of 18": "+8 meV (1%)", "a k-mesh about 1.25 times as coarse each way": "+1 meV (0%)", "the two flat slabs of the nearest thicknesses in place of the line through all": "+20 meV (2%)"}, "trial_with_spin": "In r²SCAN+rVV10, on the relaxation's k-mesh and begun with 1 μB on each transition-metal atom, the thinner slab kept up to 0.58 μB on an atom, and changed in energy by -171 meV for each period of step, with its terrace and all that lies beneath.", "vicinal_face's_surface_energy_J_per_m2": {"r²SCAN+rVV10": 4.626, "PBEsol": 4.185, "RPBE": 3.368, "LDA": 4.596}, "vicinal_face's_work_function_eV": {"r²SCAN+rVV10": 4.26, "PBEsol": 4.14, "RPBE": 3.96, "LDA": 4.28}, "step_dipole_debye_per_period": {"LDA": 0.49}, "change_in_PBEsol's_dipole_on_the_thinner_slab": "+0.003 debye (1%)", "in_PBEsol": {"missing_neighbours_per_period_beyond_the_terraces'": 2.0, "fall_in_the_step's_energy_by_relaxation_meV_per_period": 172, "slab": {"face": "(553)", "atoms": {"Ti": 35, "N": 30}, "thickness_in_the_terrace's_layers": 7.1, "cell_ang": [[2.978, 0.0, 0.0], [1.489, 11.436, 0.0], [0.0, 0.0, 30.6]], "upper_face's_atoms_that_lack_neighbours": ["Ti at 2.98 8.66 24.39; 2 neighbours; moved by +0.00 +0.13 -0.23; bonds -6.0%; d centre -2.00 eV", "Ti at 1.49 6.08 23.99; 3 neighbours; moved by +0.00 +0.08 -0.08; bonds -3.2%; d centre -2.39 eV", "Ti at 2.98 3.50 23.47; 3 neighbours; moved by +0.00 +0.01 -0.05; bonds -3.3%; d centre -2.39 eV", "Ti at 1.49 0.92 22.92; 3 neighbours; moved by +0.00 -0.04 -0.05; bonds -3.2%; d centre -2.46 eV", "Ti at 1.49 9.84 22.27; 4 neighbours; moved by +0.00 -0.04 -0.15; bonds -2.2%; d centre -2.88 eV"]}}}], "terrace's_surface_energy_J_per_m2": {"r²SCAN+rVV10": 4.318, "PBEsol": 3.881, "RPBE": 3.144, "LDA": 4.244}, "terrace's_work_function_eV": {"r²SCAN+rVV10": 4.88, "PBEsol": 4.7, "RPBE": 4.51, "LDA": 4.83}, "crystal's_formation_energy_eV_per_formula_unit": {"r²SCAN+rVV10": -4.09, "PBEsol": -3.89, "RPBE": -3.07, "LDA": -4.36}, "bulk_lattices_ang": {"r²SCAN+rVV10": {"a": 4.235}, "PBEsol": {"a": 4.211}, "RPBE": {"a": 4.28}, "LDA": {"a": 4.181}}, "doubts": ["Some of these results are doubtful; see the notes after them."], "notes_on_the_results": {"doubts": ["Of the first ending: In r²SCAN+rVV10, spin lowers the thinner slab by 81 meV for each period of step, so that method's values, which are without spin, aren't of its lowest state. The other methods weren't tried with spin.", "Of the second ending: In r²SCAN+rVV10, spin lowers the thinner slab by 171 meV for each period of step, so that method's values, which are without spin, aren't of its lowest state. The other methods weren't tried with spin.", "The energy is negative in r²SCAN+rVV10, PBEsol, RPBE and LDA, by which the unreconstructed terrace may be unstable against forming steps."]}, "run_times": ["r²SCAN+rVV10 fit of a bulk lattice, in VASP, 2 runs (2 atoms): 189 to 1,588 s each on 16 vCPUs (AMD EPYC).", "PBEsol fit of a bulk lattice, in VASP, 2 runs (2 atoms): 48 to 453 s each on 16 vCPUs (AMD EPYC).", "RPBE fit of a bulk lattice, in VASP, 2 runs (2 atoms): 60 to 341 s each on 16 vCPUs (AMD EPYC).", "LDA fit of a bulk lattice, in VASP, 2 runs (2 atoms): 68 to 409 s each on 16 vCPUs (AMD EPYC).", "PBEsol relaxation of a slab, in VASP, 4 runs (47 to 65 atoms): 880 to 2,239 s each on 32 vCPUs (AMD EPYC, Intel Xeon).", "r²SCAN+rVV10 single point of a slab, in VASP, 6 runs (47 to 65 atoms): 383 to 5,837 s each on 32 vCPUs (AMD EPYC).", "PBEsol relaxation of a slab, in VASP, 9 runs (7 to 23 atoms): 96 to 1,592 s each on 16 vCPUs (AMD EPYC).", "r²SCAN+rVV10 single point of a slab, in VASP, 10 runs (7 to 23 atoms): 206 to 3,051 s each on 16 vCPUs (AMD EPYC, Intel Xeon).", "r²SCAN+rVV10 fit of a bond length, in VASP (2 atoms): 509 s on 16 vCPUs (AMD EPYC).", "PBEsol single point of a slab, in VASP, 6 runs (47 to 65 atoms): 1,699 to 4,700 s each on 32 vCPUs (AMD EPYC).", "PBEsol single point of a slab, in VASP, 11 runs (7 to 23 atoms): 97 to 1,315 s each on 16 vCPUs (AMD EPYC, Intel Xeon).", "PBEsol fit of a bond length, in VASP (2 atoms): 61 s on 16 vCPUs (AMD EPYC).", "RPBE single point of a slab, in VASP, 2 runs (65 atoms): 3,520 to 5,230 s each on 32 vCPUs (AMD EPYC).", "RPBE single point of a slab, in VASP, 11 runs (7 to 23 atoms): 135 to 1,173 s each on 16 vCPUs (AMD EPYC).", "RPBE fit of a bond length, in VASP (2 atoms): 78 s on 16 vCPUs (AMD EPYC).", "LDA single point of a slab, in VASP, 2 runs (65 atoms): 2,997 to 3,072 s each on 32 vCPUs (AMD EPYC).", "LDA single point of a slab, in VASP, 12 runs (7 to 23 atoms): 108 to 1,731 s each on 16 vCPUs (AMD EPYC, Intel Xeon).", "LDA fit of a bond length, in VASP (2 atoms): 56 s on 16 vCPUs (AMD EPYC)."]}